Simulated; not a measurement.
{"formula": "HgZn3O4", "space_group": "Pmn2_1", "property": "lattice thermal conductivity", "of": {"temperature_K": 300}, "method": {"name": "the phonons' Boltzmann equation with three-phonon, four-phonon and isotope scattering, and wave-like tunnelling between branches, on forces from r²SCAN", "program": "The DFT code, phono3py 4.13 and FourPhonon 1.3, with our own scripts for the force constants", "known_error": "In our test of r²SCAN near 300 K on 44 crystals that are bonded in three dimensions, it lay typically 13% above single crystals' measured values and 50% above polycrystals', and one in ten was off by a factor of 2."}, "notes": ["Hg and Zn are ordered here on sites with like surroundings, over which a real sample may mix them at random. The conductivity is the ordered model's. Scattering by disorder is left out, so the disordered alloy's may be several times lower, above all where it mixes unlike masses.", "The conductivity is a mean over directions, for the perfect lattice as it is at 0 K, whether or not that survives to this temperature.", "The force constants were fitted to the forces in 86 randomly displaced supercells, without the long-range forces of Born charges, for which the crystal's gap in r²SCAN is too narrow.", "The strongest bonds set the cubic forces' share, which says little of a loosely held atom.", "The carriers' medians are weighted by the heat that each mode carries, and that of the free path needn't be the product of the other two. These medians follow whichever modes still carry the heat, so more scattering can raise them.", "Branches are counted from the lowest at each wavevector.", "The phonons' mesh has 441 wavevectors, and a listed mode's share of the heat is that of all its equivalent wavevectors together. The modes nearest Γ also stand for the longer waves that the mesh misses, so their shares, and those of the lowest frequencies, depend on the mesh. The four-phonon rates are sampled at random, so the lifetime and share of a mode that is scattered mostly that way can be far off.", "Tunnelling between branches is in the conductivity, and is left out of the shares of the heat and of the medians.", "The grains' walls are taken to scatter every phonon. The values by axis within one grain have the bulk crystal's tunnelling.", "An element's sites are numbered in the order in which the structure lists them.", "Wavevectors q are in the reciprocal axes of the conventional cell.", "The values leave out spin–orbit coupling.", "The remaining notes are on the crystal's structure and ground state.", "The ground state's two gaps alone don't show whether spin–orbit coupling has inverted the bands.", "The gap of an oxide of Zn, Cd, In or tetravalent Sn in r²SCAN is often half the real one."], "values": {"conductivity_W_per_m_K": 4.6, "conductivity_by_axis_W_per_m_K": {"a": 4.8, "b": 3.6, "c": 5.5}, "isotopically_pure_conductivity_W_per_m_K": 4.7, "conductivity_in_100_nm_grains_W_per_m_K": 3.2, "conductivity_by_axis_within_one_100_nm_grain_W_per_m_K": {"a": 3.4, "b": 2.5, "c": 3.8}, "frequency_below_which_heat_is_carried_in_100_nm_grains_cm-1": {"50%": 112, "90%": 184}, "percent_of_heat_by_the_lowest_three_branches_in_100_nm_grains": 32, "lattice_thermal_diffusivity_mm2_per_s": 1.8, "isochoric_heat_capacity_MJ_per_m3_K": 2.63, "heat_carriers": {"median_free_path_nm": 14, "median_speed_km_per_s": 1.8, "median_lifetime_ps": 9.6, "percent_of_heat_capacity_that_carries_half_the_heat": 1.9}, "frequency_below_which_heat_is_carried_cm-1": {"50%": 44, "90%": 173}, "percent_of_heat_by_frequency_cm-1": {"0 to 20": 15, "20 to 40": 33, "40 to 60": 6, "60 to 80": 1, "80 to 100": 5, "100 to 120": 8, "120 to 140": 9, "140 to 160": 7, "160 to 180": 8, "180 to 200": 3, "over 200": 5}, "percent_of_heat_by_branch": {"1": 20, "2": 22, "3": 9, "4": 1, "5": 1, "6": 1, "7 to 48": 47}, "modes_that_carry_the_most_heat": [{"branch": 2, "at": "q = (1/7, 0, 1/9)", "equivalent_wavevectors": 4, "frequency_cm-1": 23, "speed_km_per_s": 2.0, "lifetime_ps": 120, "percent_of_heat": 3.0}, {"branch": 2, "at": "q = (0, 1/7, 1/9)", "equivalent_wavevectors": 4, "frequency_cm-1": 26, "speed_km_per_s": 2.2, "lifetime_ps": 80, "percent_of_heat": 2.6}, {"branch": 3, "at": "q = (1/7, 0, 0)", "equivalent_wavevectors": 2, "frequency_cm-1": 33, "speed_km_per_s": 4.0, "lifetime_ps": 46, "percent_of_heat": 2.6}, {"branch": 2, "at": "q = (1/7, 1/7, 1/9)", "equivalent_wavevectors": 8, "frequency_cm-1": 28, "speed_km_per_s": 2.0, "lifetime_ps": 50, "percent_of_heat": 2.5}, {"branch": 3, "at": "q = (0, 0, 1/9)", "equivalent_wavevectors": 2, "frequency_cm-1": 36, "speed_km_per_s": 4.7, "lifetime_ps": 33, "percent_of_heat": 2.5}, {"branch": 2, "at": "q = (0, 0, 1/9)", "equivalent_wavevectors": 2, "frequency_cm-1": 14, "speed_km_per_s": 1.9, "lifetime_ps": 200, "percent_of_heat": 2.3}, {"branch": 3, "at": "q = (0, 1/7, 0)", "equivalent_wavevectors": 2, "frequency_cm-1": 38, "speed_km_per_s": 3.9, "lifetime_ps": 35, "percent_of_heat": 2.3}, {"branch": 1, "at": "q = (1/7, 1/7, 1/9)", "equivalent_wavevectors": 8, "frequency_cm-1": 23, "speed_km_per_s": 1.6, "lifetime_ps": 72, "percent_of_heat": 2.2}], "heat_capacity_weighted_anharmonic_linewidth_percent_of_frequency": 1.9, "cubic_forces_at_classical_thermal_displacements_percent_of_harmonic": 24, "four_phonon_percent_of_heat_carrying_phonons_scattering": 20, "tunnelling_percent_of_conductivity": 5}, "structure": {"cell": {"a": 6.677, "b": 5.777, "c": 5.411}, "sites": [["Hg", "2a", 0, 0.1637, 0], ["Zn", "2a", 0, 0.8217, 0.4977], ["Zn", "4b", 0.2486, 0.336, 0.4956], ["O", "2a", 0, 0.157, 0.4234], ["O", "2a", 0, 0.7935, 0.861], ["O", "4b", 0.2266, 0.6501, 0.3578]], "relaxed_in": "r²SCAN", "starting_structure": "a calculated one from the Alexandria database"}, "ground_state": {"method": "r²SCAN", "program": "dft", "energy_above_hull_meV_per_atom": 54, "magnetic_order": "none"}, "notes_on_the_results": {"notes": ["The conductivity would be 30% higher without four-phonon scattering, and 1% lower in the relaxation-time approximation.", "Our own correction for the longest sound waves, which phono3py's mesh samples poorly, gives 12% of the conductivity.", "Tunnelling isn't calculated again for the mean values without four-phonon scattering, with one isotope of each element and in grains, but is held at 0.23 W/(m K).", "By the fitted force constants, the lowest optical mode at Γ is 44 cm⁻¹, moving the atoms mostly along a, with 85% of its kinetic energy on Hg and 10% on Zn; and the lowest mode of the waves that double the cell, at q = (0, 1/2, 0), is 32 cm⁻¹, moving the atoms mostly along a, with 71% of its kinetic energy on Hg and 21% on Zn (15% on Zn2). Under 40 cm⁻¹ the fit can be off by tens of cm⁻¹, and can hide a weak instability.", "A separate calculation of its harmonic spectrum, by frozen waves, found no imaginary mode at its own wavevectors."]}, "run_times": {"this_property": ["Drawing of randomly displaced supercells: 2 s on 4 vCPUs (AMD EPYC).", "r²SCAN single point, 90 runs: from 20 s (48 atoms, 36 k-points) to 1.7 min (80 atoms, 48 k-points) on 16 vCPUs (AMD EPYC), summing to 62 min.", "phono3py and FourPhonon, phonon Boltzmann transport with three-phonon scattering and randomly sampled four-phonon processes, after a fit of force constants to given forces (16 atoms, 441 three-phonon q-points): 3.2 min on 16 vCPUs (Intel Xeon).", "Together these used 17 vCPU-hours."]}}